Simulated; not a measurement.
{"formula": "TiCo3Ir2Al2", "space_group": "P-4m2", "property": "electric field gradients and quadrupole couplings", "method": {"name": "r²SCAN", "program": "dft", "known_error": "These runs use the DFT code's usual PAW data, as the ground state did."}, "notes": ["The gradients are for atoms at rest. Vzz is the tensor's principal value of largest size. A coupling is the size of eQVzz/h, for the isotope's tabulated quadrupole moment Q (Stone, IAEA, INDC(NDS)-0833, 2021). A site's number counts its element's sites in the structure's order.", "Spin–orbit coupling is left out, which can move the gradients at and beside Ir. In our tests it moved some heavy elements' by next to nothing, and Bi's in Bi₂Se₃ by over half.", "The gradients are those of the magnetic state, whose order, uneven filling of the orbitals or slight distortion can give a site a gradient or an asymmetry that the structure's symmetry forbids. Where it makes a site's atoms differ, the largest is given. An NQR line leaves out the hyperfine field of that order, which would split it.", "The remaining notes are on the crystal's structure and ground state.", "r²SCAN puts the magnetic metals Cr, Fe and Co too low in energy beside many of their compounds, so one that has been made can seem unstable, most of all where that element is among its competing phases.", "r²SCAN can give a metal moments that are too large, or that the real one lacks, and can choose the wrong order."], "caution": "Some of these results are doubtful; see the notes after them.", "structure": {"cell": {"a": 4.19, "c": 5.904}, "sites": [["Ti", "1a", 0, 0, 0], ["Co", "1c", 0.5, 0.5, 0.5], ["Co", "2g", 0, 0.5, 0.263], ["Ir", "2g", 0, 0.5, 0.7493], ["Al", "1b", 0.5, 0.5, 0], ["Al", "1d", 0, 0, 0.5]], "relaxed_in": "r²SCAN", "starting_structure": "a calculated one from the Open Quantum Materials Database"}, "values": {"sites": {"Ti": {"Vzz_1e21_V_per_m2": -0.04}, "Co1": {"Vzz_1e21_V_per_m2": 14.6, "asymmetry": 0.0, "isotope": "59Co", "quadrupole_coupling_size_MHz": 148, "highest_NQR_line_MHz": 31.7}, "Co2": {"Vzz_1e21_V_per_m2": 0.9, "asymmetry": 0.05, "isotope": "59Co", "quadrupole_coupling_size_MHz": 9.12, "highest_NQR_line_MHz": 1.95}, "Ir": {"Vzz_1e21_V_per_m2": 4.67, "asymmetry": 0.36, "Vzz_axis": "at right angles to c", "isotope": "191Ir", "quadrupole_coupling_size_MHz": 92.2, "highest_NQR_line_MHz": 47.1}, "Al1": {"Vzz_1e21_V_per_m2": 0.71, "asymmetry": 0.0, "isotope": "27Al", "quadrupole_coupling_size_MHz": 2.51, "highest_NQR_line_MHz": 0.754}, "Al2": {"Vzz_1e21_V_per_m2": -0.49, "asymmetry": 0.0, "isotope": "27Al", "quadrupole_coupling_size_MHz": 1.75, "highest_NQR_line_MHz": 0.524}}}, "ground_state": {"method": "r²SCAN", "program": "dft", "energy_above_hull_meV_per_atom": 83, "magnetic_order": "ferromagnetic"}, "notes_on_the_results": {"notes": ["By Löwdin's projections in the DFT code, Ir's d orbitals hold 8.14 electrons, and dxy + dx²−y² − (dxz + dyz)/2 − dz² is +0.01, with z along the axis of Vzz. These counts move charge from anions to cations, so they compare only between sites with like neighbours, and to about 0.03 electron. A positive imbalance makes Vzz more positive, but uneven p orbitals, which aren't counted, often outweigh it.", "The gradient at Ir is less sure than the known error says.", "At Ti, Co1, Co2, Al1 and Al2, a coarser mesh of k-points may change the gradient by up to a quarter, or by 0.04 × 10²¹ V/m² where it is small.", "At Ti the asymmetry comes out as 0.00, and 49Ti's coupling and highest NQR line as 0.219 and 0.047 MHz. Only Vzz is given as a value, and it shows only that the gradient is near zero, since in a metal so small a one may be mostly the k-mesh's noise."]}, "run_times": {"this_property": ["r²SCAN single point with electric field gradients (8 atoms, 3,872 k-points, spin-polarised): 58 s on 16 vCPUs (Intel Xeon).", "r²SCAN single point with electric field gradients on a coarser k-mesh as a check (8 atoms, 1,792 k-points, spin-polarised): 1.8 min on 4 vCPUs (Intel Xeon).", "r²SCAN single point (8 atoms, 864 k-points, spin-polarised): 2.5 min on 4 vCPUs (AMD EPYC).", "Together these used 33 vCPU-minutes."]}}